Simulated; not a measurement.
{"formula": "La5Fe2", "space_group": "C2/c", "property": "magnetic ground state among collinear orders", "method": {"name": "r²SCAN", "program": "dft", "known_error": "On metals of V to Ni other than oxides and halides in our tests, it told rightly whether a magnet has a net moment or is an antiferromagnet in 82 of 96, made strong magnets' net moments 14% too large on average, and gave moments to 13 of 22 that have no magnetic order. Its competing phases and elements may have used any of our builds. Put on one zero, their energies agreed within 0.13 meV per atom in nine of ten, but about one magnetic run in fifty ended in another state."}, "notes": ["The moments are spins alone, and a site's is that within a sphere whose radius is about 0.4 of its atom's shortest bond.", "A label such as La2 counts that element's sites, in the structure's order.", "r²SCAN puts the magnetic metals Cr, Fe and Co too low in energy beside many of their compounds, so one that has been made can seem unstable, most of all where that element is among its competing phases.", "Plain r²SCAN's moments in the antiferromagnetic metals that we tested were about right where the measured ones are large, but 1 to 2 μB too high where those are about 2 μB or less. Plain r²SCAN also gives moments, small or large, to many metals that have no magnetic order."], "caution": "Some of these results are doubtful; see the notes after them.", "structure": {"cell": {"a": 16.714, "b": 6.911, "c": 7.195, "beta": 94.39}, "sites": [["La", "4e", 0, 0.0842, 0.25], ["La", "8f", 0.092, 0.3721, 0.8913], ["La", "8f", 0.2171, 0.068, 0.3323], ["Fe", "8f", 0.1082, 0.2275, 0.5736]], "relaxed_in": "r²SCAN", "starting_structure": "a guess, made by putting other elements into another crystal's structure, and relaxing or resizing it with learned potentials"}, "values": {"magnetic_order": "antiferromagnetic", "kind_of_order_is_decided_in_this_method": true, "net_moment_μB_per_formula_unit": 0.0, "site_moments_μB": {"La2": [0.13, -0.13], "La3": [0.08, -0.08], "Fe": [2.13, -2.13]}, "list_of_orders": [{"order": "the ground state's order (spins opposed in all of the Fe–Fe pairs at 4.58 Å, none at 4.78 Å and all at 4.94 Å)", "energy_meV_per_magnetic_atom": -61}, {"order": "spins opposed in all of the Fe–Fe pairs at 4.58 Å, all at 4.78 Å and none at 4.94 Å", "energy_meV_per_magnetic_atom": -33}, {"order": "spins opposed in none of the Fe–Fe pairs at 4.58 Å, none at 4.78 Å and all at 4.94 Å", "energy_meV_per_magnetic_atom": -31}, {"order": "spins opposed in none of the Fe–Fe pairs at 4.58 Å, none at 4.78 Å and half at 4.94 Å", "energy_meV_per_magnetic_atom": -18.8}, {"order": "parallel spins", "energy_meV_per_magnetic_atom": 0}]}, "ground_state": {"method": "r²SCAN", "program": "dft", "energy_above_hull_meV_per_atom": 183}, "notes_on_the_results": {"notes": ["By their coarse meshes of k-points, the list's energies can be several meV off.", "Spins are opposed in all of the Fe–Fe pairs at 4.58 Å and in none at 4.78 Å. The spins form alternating (100) layers, 3.6 to 4.7 Å apart.", "This is the lowest state found from 23 collinear starts. The list's distances and energies, per Fe, are from rougher runs with fewer k-points, on one structure close to the final one. With the two compared states relaxed and with the full k-points, this state lies 46 meV per Fe below parallel spins. The list leaves out further states, from −13.4 up."]}}